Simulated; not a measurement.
{"formula": "Sc2CCl2", "space_group": "P-3m1", "property": "spin–orbit splittings at the band edges", "method": {"name": "r²SCAN with spin–orbit coupling", "program": "dft", "known_error": "In our tests on 11 semiconductors with no atom heavier than tellurium, r²SCAN's split-off energies were typically 5% under the measured ones (in Carrier and Wei, arXiv:cond-mat/0403409), while its gaps are usually too narrow, and its spin splittings have had only one test against measurement (Sakano et al., arXiv:1205.3005)."}, "notes": ["The bands, and so the gap, were made self-consistent with spin–orbit coupling, with no atom moved.", "The crystal has an inversion, which with time reversal keeps every level twofold, so no band's spins are split."], "caution": "The crystal's structure or ground state is in some doubt; see the notes after the results.", "values": {"r²SCAN_gap_without_the_coupling_eV": 1.11, "r²SCAN_gap_with_the_coupling_eV": 1.1, "valence_top_at": "Γ", "conduction_bottom_at": "M", "valence_spin_splitting_meV": 0, "valence_spin_splitting_coefficient_α_eV_Å": 0, "conduction_spin_splitting_meV": 0, "conduction_spin_splitting_coefficient_α_eV_Å": 0}, "structure": {"cell": {"a": 3.427, "c": 8.864}, "sites": [["Sc", "2d", "1/3", "2/3", 0.1385], ["C", "1a", 0, 0, 0], ["Cl", "2d", "1/3", "2/3", 0.6741]], "relaxed_in": "r²SCAN+rVV10", "starting_structure": "a calculated one from the Materials Project"}, "ground_state": {"method": "r²SCAN+rVV10", "program": "dft", "energy_above_hull_meV_per_atom": 0, "magnetic_order": "none"}, "notes_on_the_results": {"notes": ["Without the coupling, neither edge is a threefold level that lies clear of the other bands, so no split-off energy is given.", "The remaining notes are on the crystal's structure and ground state.", "At its size, the gap in r²SCAN+rVV10 is typically 20 to 40% too narrow, by our tests, and can be under half the real one."]}, "run_times": {"this_property": ["r²SCAN single point, 2 runs (5 atoms): 4 s (144 k-points) and 6 s (605 k-points) on 4 vCPUs.", "r²SCAN single point with band energies, 2 runs (5 atoms, 144 k-points): 4 s (bands at 70 k-points) and 4 s (bands at 8 k-points) on 4 vCPUs (AMD EPYC).", "r²SCAN+SOC single point with band energies (5 atoms, 144 k-points, with a search for the band edges over many further k-points): 6 s on 16 vCPUs (AMD EPYC).", "Together these used 2.8 vCPU-minutes."]}}